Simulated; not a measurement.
{"formula": "Sr2AgAl4Ge3", "space_group": "P-4m2", "property": "Bader charges", "method": {"name": "r²SCAN, with Bader's analysis of the density", "program": "our DFT code", "known_error": "In our tests on over 100 crystals, our DFT code's and VASP's mean charges of an element differed by 0.01 e in the median, and by about 0.3 e at most, in perchlorates, where our DFT code's match a calculation with all the electrons."}, "notes": ["Sites are numbered by element in the order of the structure's list, and are given only where an element's atoms differ by 0.05 e or more.", "A Bader charge is not an oxidation state: in a salt it's usually smaller, and in an alloy it also counts how the atoms share the space.", "Our own script averages the atoms' charges, and gives any maximum of the density on a bond between two like atoms of a non-metal or metalloid to those atoms.", "Electrons between the atoms, as in an electride, count as an atom's unless the density has a maximum there."], "values": {"mean_charges_e": {"Sr": 1.37, "Ag": -1.49, "Al": 1.21, "Ge": -2.03}, "charges_of_unlike_sites_e": {"Ge1": -1.57, "Ge2": -2.26}, "mean_basin_volumes_Å3": {"Sr": 19.5, "Ag": 28.1, "Al": 12.7, "Ge": 32.8}}, "structure": {"cell": {"a": 4.557, "c": 10.418}, "sites": [["Sr", "2g", 0, 0.5, 0.2432], ["Ag", "1a", 0, 0, 0], ["Al", "1c", 0.5, 0.5, 0.5], ["Al", "1d", 0, 0, 0.5], ["Al", "2g", 0, 0.5, 0.8757], ["Ge", "1b", 0.5, 0.5, 0], ["Ge", "2g", 0, 0.5, 0.6266]], "relaxed_in": "r²SCAN", "starting_structure": "a calculated one from the Alexandria database"}, "ground_state": {"method": "r²SCAN", "program": "our DFT code", "energy_above_hull_meV_per_atom": 122, "magnetic_order": "none"}, "run_times": {"this_property": ["Our DFT code, r²SCAN single point with Bader charges (10 atoms, 384 k-points): 70 s on 4 vCPUs (Intel Xeon)."]}}